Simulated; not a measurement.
{"formula": "NiZn7", "space_group": "Fm-3m", "property": "electric field gradients and quadrupole couplings", "method": {"name": "r²SCAN", "program": "dft", "known_error": "In our tests on 74 crystals, 83 quadrupole couplings of various elements lay typically 10% from the measured ones, and within 25% four times in five, though small ones can be far off."}, "notes": ["The gradients are for atoms at rest. Vzz is the tensor's principal value of largest size. A coupling is the size of eQVzz/h, for the isotope's tabulated quadrupole moment Q (Stone, IAEA, INDC(NDS)-0833, 2021). A site's number counts its element's sites in the structure's order."], "structure": {"cell": {"a": 7.508}, "sites": [["Ni", "4a", 0, 0, 0], ["Zn", "4b", 0.5, 0.5, 0.5], ["Zn", "24d", 0, 0.25, 0.25]], "relaxed_in": "r²SCAN", "starting_structure": "a calculated one from the Alexandria database"}, "values": {"sites": {"Ni": {"Vzz_1e21_V_per_m2": 0.0}, "Zn1": {"Vzz_1e21_V_per_m2": 0.0}, "Zn2": {"Vzz_1e21_V_per_m2": -2.44, "asymmetry": 0.34, "Vzz_axis": "along ⟨110⟩ (towards a neighbouring Ni)", "isotope": "67Zn", "quadrupole_coupling_size_MHz": 7.19, "highest_NQR_line_MHz": 2.11}}}, "ground_state": {"method": "r²SCAN", "program": "dft", "energy_above_hull_meV_per_atom": 75, "magnetic_order": "none"}, "run_times": {"this_property": ["r²SCAN single point with electric field gradients, 2 runs (8 atoms): 20 s (12×12×12 k-mesh) and 29 s (16×16×16 k-mesh) on 4 vCPUs (Intel Xeon)."]}}